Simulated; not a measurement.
{"formula": "Al4SiC4", "space_group": "P6_3mc", "property": "point defect", "of": {"defect": "interstitial Si"}, "method": {"name": "r²SCAN supercell at one k-point, searched from several starting structures in PBEsol, corrected for its size, and set against HSE06's band edges", "program": "VASP 6.6.1, with our DFT code for the band edges and the permittivity, and pydefect 0.10.1 for the correction", "known_error": "This sort of defect wasn't checked systematically, but donors' levels deeper than 0.1 eV were 0.4 eV from measured ones on average, and anion vacancies' 0.6 eV; formation energies were 0.5 eV off for Schottky and Frenkel pairs, nearly all in halides, and a like calculation of neutral oxygen vacancies was 0.8 eV off."}, "notes": ["Charges from +4 to 0 were calculated, in a supercell of 126 atoms whose images lie 8.7 Å apart. There, at one mean-value k-point, away from Γ, VASP relaxed 19 defect structures with PBEsol, and then, with r²SCAN, the best at each charge that the defect held. A relaxation stops, often at its first step in the second functional, once it is predicted to gain under 4 meV more in the first or 8 meV in the second, and that gain is counted. One that runs out of steps may have up to 50 meV left. The size correction (after Kumagai and Oba) uses a static permittivity of 13.6 to 16.2 by axis.", "Aligned by the mean electrostatic potential, HSE06's valence-band top lies 0.50 eV below r²SCAN's, and its conduction-band bottom 0.03 eV below r²SCAN's, whose gap is 1.47 eV with the supercell's settings. Unless it is said below, a deep level stays put while those edges move, so its depth changes by that edge's shift.", "Only its likeliest places were calculated, so a lower one may have been missed. Only the nearest neighbours are listed, so longer bonds may be left out.", "The remaining notes are on the crystal's structure and ground state.", "The gap in r²SCAN is typically 20 to 30% too narrow, by our tests."], "caution": "Some of these results are doubtful; see the notes after them.", "values": {"host_band_gap_eV": 1.94, "stable_charges": [4, 2, 1, 0], "further_charges_may_be_stable": true, "transition_levels": [{"charges": "+4/+2", "above_valence_band_eV": 0.58, "below_conduction_band_eV": 1.36}, {"charges": "+2/+1", "above_valence_band_eV": 1.85, "below_conduction_band_eV": 0.09, "kind": "shallow donor"}, {"charges": "+1/0", "above_valence_band_eV": 1.91, "below_conduction_band_eV": 0.02, "kind": "shallow donor"}], "formation_energy_with_fermi_level_at_valence_band_top_eV": {"+4": -0.08, "+2": 1.07, "+1": 2.92, "0": 4.83}, "formation_energy_with_fermi_level_in_mid_gap_eV": 3.01, "growth_for_these_energies": {"favours_the_defect": "most", "chemical_potentials_from_elements_at_0_K_eV": {"Si": -0.09}, "in_equilibrium_with": ["the phases into which the crystal would decompose, in its place", "elemental Al", "solid Al₄C₃ from the Materials Project", "solid SiC from the Materials Project"]}, "opposite_growth": {"chemical_potentials_from_elements_at_0_K_eV": {"Si": -0.6}, "in_equilibrium_with": ["the phases into which the crystal would decompose, in its place", "elemental C", "solid SiC from the Materials Project"], "adds_to_formation_energy_eV": 0.51}}, "structure": {"cell": {"a": 3.276, "c": 21.689}, "sites": [["Al", "2a", 0, 0, 0], ["Al", "2b", "1/3", "2/3", 0.0849], ["Al", "2b", "1/3", "2/3", 0.3035], ["Al", "2b", "1/3", "2/3", 0.8956], ["Si", "2a", 0, 0, 0.1858], ["C", "2a", 0, 0, 0.1], ["C", "2a", 0, 0, 0.3488], ["C", "2b", "1/3", "2/3", 0.2132], ["C", "2b", "1/3", "2/3", 0.9836]], "relaxed_in": "r²SCAN", "starting_structure": "a measured one from the Crystallography Open Database"}, "ground_state": {"method": "r²SCAN", "program": "our DFT code", "energy_above_hull_meV_per_atom": 51, "magnetic_order": "none"}, "notes_on_the_results": {"notes": ["The level (+4/+2) is where those two charges cross, but the charge +3 may be stable between them, since not every starting structure settled in the search for a distortion that traps its electron. The charge of +2 may not be stable at all, since the state at a charge of +3 may lie lower. The level (+2/+1) is shallow: no deeper state of its electron was found by a search that began in PBEsol, and a hydrogen-like model with a calculated band mass of 0.34 free-electron masses binds it by roughly 0.088 eV. The level (+1/0) is shallow: no deeper state of its electron was found by a search that began in PBEsol, and a hydrogen-like model with a calculated band mass of 0.34 free-electron masses binds it by roughly 0.022 eV.", "At a charge of +2, it has 3 C at 1.86 Å. At a charge of +4, it has 3 C at 1.81 Å.", "At a charge of 0 it or the atoms near it can rearrange, but the best such structure that was found misses being stable by 0.70 eV where it comes nearest: it has 2 C at 1.92 to 2.07 Å and 2 Si at 2.18 to 2.33 Å, and one C atom has moved 0.8 Å off its site.", "These energies put the crystal 51 meV per atom above its competing phases of other formulas, so it is taken as level with them, which narrows the chemical potentials' range or fixes them. From its element at 0 K, whatever else that would form, it costs 0.09 eV less.", "No run was made at a negative charge, since the search stops where PBEsol shows no level of the defect's own for more electrons, so such a state isn't ruled out. Not every starting structure settled in the search for a distortion that traps an electron at a charge of +4, so a lower state at a charge of +3 may have been missed.", "These further numbers aren't settled. With a calculated band mass of 0.34 free-electron masses, a hydrogen-like model would bind the electron at a charge of +3 by roughly 0.35 eV, though it doesn't hold for so tight an orbit.", "With the Fermi level less than 0.02 eV above the valence-band top its energy is below zero, so it would form until it had pushed the Fermi level back. No growth is in equilibrium with so unstable a crystal. Its own atoms' chemical potentials are on average 0.05 eV higher than those that are used, and one element's may be many times that, which would shift the formation energies, but not the levels.", "The remaining notes are on the crystal's structure and ground state.", "Learned potentials relaxed some other structures of this formula and put them higher, and DFT didn't calculate them, so one may still be lower."]}, "run_times": {"this_property": ["Our DFT code, r²SCAN single point (18 atoms, 98 k-points): 9 s on 4 vCPUs (Intel Xeon).", "Our DFT code, HSE06 single point (18 atoms, 128 k-points): 42 s on 16 vCPUs (AMD EPYC).", "Our DFT code, r²SCAN single point with band energies (18 atoms, 162 k-points, bands at 4 k-points): 12 s on 4 vCPUs (AMD EPYC).", "Our DFT code, r²SCAN DFPT Γ-point phonons, permittivity and Born charges with their ground state (18 atoms, 128 k-points, further k-points of its own for the field's response): 30 s on 16 vCPUs (AMD EPYC).", "pydefect, finite-size charge corrections, 16 runs: 3 to 4 s each on 4 vCPUs (AMD EPYC), summing to 53 s.", "Its runs, timed or not, include those on the perfect crystal, and any on an element, but not those behind its hull of competing phases."]}}